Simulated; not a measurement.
{"formula": "BaMgZnV2O8", "space_group": "Iba2", "property": "band gap", "method": {"name": "HSE06, without phonons or spin–orbit coupling, but for the values that name the coupling", "program": "dft"}, "notes": ["Coordinates of k are in the reciprocal axes of the conventional cell."], "structure": {"cell": {"a": 8.422, "b": 12.449, "c": 12.438}, "sites": [["Ba", "8c", 0.1247, 0.2499, 0], ["Mg", "8c", 0.1262, 0.0819, 0.33], ["Zn", "8c", 0.1241, 0.4179, 0.6664], ["V", "4a", 0, 0, 0.0791], ["V", "4b", 0, 0.5, 0.4187], ["V", "8c", 0.249, 0.1697, 0.7496], ["O", "8c", 0.0966, 0.0867, 0.4969], ["O", "8c", 0.0972, 0.4127, 0.5007], ["O", "8c", 0.1171, 0.0908, 0.8219], ["O", "8c", 0.1179, 0.4074, 0.1757], ["O", "8c", 0.1328, 0.0732, 0.1574], ["O", "8c", 0.1319, 0.4269, 0.8409], ["O", "8c", 0.1517, 0.2512, 0.662], ["O", "8c", 0.1548, 0.2478, 0.3363]], "relaxed_in": "r²SCAN", "starting_structure": "a calculated one from the Materials Project"}, "values": {"band_gap_eV": 4.8, "gap_type": "indirect", "valence_top_at": "zone-boundary point k = (0, 0.5, 0.5)", "conduction_bottom_at": "Γ", "least_direct_gap_eV": 4.84, "least_direct_gap_at": "Γ", "band_gap_with_spin_orbit_eV": 4.8}, "ground_state": {"method": "r²SCAN", "program": "dft", "energy_above_hull_meV_per_atom": 0, "band_gap_eV": 3.55, "magnetic_order": "none"}, "notes_on_the_results": {"notes": ["Spin–orbit coupling doesn't change the gap in r²SCAN on this structure, and so is taken not to change HSE06's."], "on_the_method": {"known_error": "In our tests on 35 oxides of early transition metals to which it gave over 4 eV, HSE06's gap was always wider than the measured one, mostly an edge of absorption, by 1.0 eV on average."}}, "run_times": {"this_property": ["HSE06 single point with band energies (52 atoms, 16 k-points, bands at 3 k-points): 79 s on 32 vCPUs (AMD EPYC).", "r²SCAN+SOC single point with band energies (52 atoms, 3×3×3 k-mesh, with a search for the band edges over many further k-points): 4.4 min on 16 vCPUs (AMD EPYC).", "Together these used 1.9 vCPU-hours.", "Of these, the runs added for a study of the band edges with spin–orbit coupling (methods run: r²SCAN+SOC) used 70 vCPU-minutes.", "A calculation may also rest on runs that weren't added for it."]}}